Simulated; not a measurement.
{"material": "amorphous SiO₂/largely crystalline HfO₂ with an oxide layer of 75% V and 25% La", "family": "dipole layers between amorphous silica and largely crystalline hafnia", "design": {"dopant": "La", "codopant": "V", "share": 75}, "added_cations_1e14_per_cm2": {"La": 1.81, "V": 5.44}, "method": "Learned potentials made this structure. NEP89 quenched the two films, and PET-MAD relaxed them, and then, with every mass set to 25 u, melted the middle of the stack at 5000 K, held it at 3200 K for 4.5 ps, cooled it to 1400 K in 9 ps and then to 100 K, and relaxed it. r²SCAN at 500 eV (PAW, Γ point, dipole correction) then relaxed it for up to 12 steps, towards 0.12 eV/Å. Atoms tagged 0 stayed where the potentials put them, and those tagged 2 moved as one body. The undoped stacks' and crystalline oxides' values were calculated beforehand in the DFT code, with the same PAW files. A threshold shift is the vacuum step of a blank, which is the same stack with a layer of HfO₂, less this stack's.", "check_against_measurements": "This method missed its check: for six elements, differences between mean shifts were 0.32 V off, where 0.25 was allowed and predicting no change gives 0.44. That supports a large change's direction, and not its size. The other quantities are unchecked. No measured shift was compared for V.", "limits": "There is no silicon channel, gate metal or fixed charge, and the layer was put at the interface by hand. The potentials have no explicit long-range electrostatics. PET-MAD's energies favour large dipoles more than r²SCAN's do, so it probably exaggerates differences between layers. The slab's free faces can set its gap. The melt's height is fixed by an assumed volume for each oxide, which the added thickness mostly repeats.", "note": "This is one small glass. Its step scatters from glass to glass by 0.6 to 1.2 V, depending on the layer, so only the mean of many is a prediction. A state's shares are as the DFT code divides it among the atoms, and another division would give other shares.", "zero_of_the_shifts": "The blank only adds HfO₂ to HfO₂, which should shift nothing, yet its vacuum step lies 0.26 ± 0.05 V from that of the stack with no layer, for an unknown cause. So the zero of these shifts is unsure by about that much, and those from the blank were mostly more negative than the measured ones.", "threshold_shift_of_all_cells_V": {"mean": -0.343, "standard_error": 0.073, "cells": 127, "mean_from_the_stack_with_no_layer": -0.077}, "r2SCAN": {"vacuum_step_hafnia_less_silica_eV": -2.63, "slab_gap_eV": 1.849, "highest_filled_state_shares": {"O": 0.94, "Si": 0.03, "Hf": 0.0, "La": 0.02, "V": 0.0}, "lowest_empty_state_shares": {"O": 0.26, "Si": 0.0, "Hf": 0.04, "La": 0.0, "V": 0.7}, "threshold_shift_V": 0.627, "largest_force_left_eV_per_angstrom": 0.085, "dopants": {"La": {"effective_coordination_number": 5.24, "oxygen_bond_angstrom": 2.403, "share_of_its_oxygens_on_Si": 0.17, "share_of_its_oxygens_on_Hf": 0.25}, "V": {"effective_coordination_number": 3.79, "oxygen_bond_angstrom": 1.715, "share_of_its_oxygens_on_Si": 0.16, "share_of_its_oxygens_on_Hf": 0.56}}, "Si_O_Si_bridges": 44, "oxygens_on_one_Si": 8, "O_O_bonds": 0}, "structure_from_the_learned_potentials": {"cell_angstrom": [10.5, 10.5, 31.0], "elements": "O O Si O Si Si Si O O O O Si O O O O O O O Si O Si O Si O Si Si O O Si O Si O O O O O Si O O Si O Si Si O O Si O O O O Si Si O O O Si O Si O O O O O O O O Si O Si Si O Hf O O Hf O Hf O O Hf O Hf O O O O O Hf Hf O O Hf O O O O Hf O O Hf O O O O O O O Hf Hf O O O O Hf O Hf O Hf Hf O O Hf Hf Hf O O Hf O O Hf O Hf O O O O Hf O Hf O O O O La O La V O O O O O V V O O V O O O O O O V O O O O V", "tags": "01110001101101101001010101101101101111000100010111111011000110001001110122111111122221211221121121211211112212212122222112221121222221112211212111111111111111111111111111", "positions_angstrom": [[1.367, 3.552, 9.461], [1.66, 5.151, 11.552], [6.815, 4.972, 9.955], [4.694, 4.603, 12.878], [2.68, 0.043, 7.666], [1.785, 3.06, 7.964], [7.221, 2.867, 6.349], [6.279, 9.176, 11.784], [8.862, 9.036, 11.335], [1.906, 1.447, 7.897], [7.665, 0.874, 11.532], [4.914, 8.594, 12.403], [5.672, 4.278, 9.052], [9.901, 1.43, 16.442], [5.181, 7.148, 13.08], [3.459, 10.0, 9.012], [3.212, 2.428, 13.487], [0.466, 3.497, 7.039], [2.461, 7.602, 8.991], [1.579, 2.434, 13.516], [6.526, 1.433, 5.948], [0.805, 5.052, 15.152], [8.234, 2.994, 7.702], [7.522, 9.863, 11.014], [9.153, 5.465, 6.972], [5.748, 5.766, 12.511], [0.608, 10.022, 13.882], [6.089, 9.77, 7.182], [0.75, 9.72, 12.297], [7.048, 1.649, 12.83], [8.081, 5.749, 9.29], [10.451, 8.824, 11.232], [1.088, 2.667, 11.982], [5.876, 3.805, 6.562], [8.977, 5.92, 18.008], [0.195, 7.256, 11.539], [5.962, 5.982, 10.907], [1.895, 3.657, 10.972], [10.291, 7.312, 8.285], [7.688, 7.738, 7.76], [4.943, 3.433, 7.873], [0.917, 1.101, 14.078], [8.811, 6.591, 8.092], [9.366, 3.856, 6.819], [3.839, 0.305, 6.518], [3.838, 8.468, 11.17], [5.399, 0.698, 6.914], [3.471, 3.25, 11.036], [9.636, 4.892, 12.229], [7.209, 5.379, 13.113], [4.418, 9.476, 13.671], [0.419, 5.872, 12.316], [8.169, 4.269, 12.395], [5.242, 8.067, 8.972], [7.532, 3.908, 10.936], [1.191, 3.607, 14.546], [3.756, 8.474, 9.543], [8.5, 3.417, 5.43], [6.584, 8.789, 8.349], [5.588, 2.193, 12.344], [0.727, 6.095, 13.894], [1.533, 9.385, 7.369], [3.312, 3.668, 7.662], [7.314, 9.8, 9.398], [9.749, 9.52, 14.506], [0.505, 9.265, 9.762], [5.182, 1.82, 8.105], [8.626, 4.788, 16.869], [8.09, 2.873, 13.194], [4.278, 3.096, 12.458], [1.046, 8.33, 8.548], [1.878, 9.294, 14.614], [8.448, 9.646, 24.036], [4.95, 0.582, 25.563], [8.448, 1.729, 21.578], [2.768, 6.96, 17.342], [5.991, 2.182, 17.226], [6.732, 2.742, 21.466], [1.193, 6.108, 18.829], [8.464, 4.246, 21.835], [10.18, 2.669, 21.437], [10.196, 5.514, 23.754], [1.444, 4.395, 24.04], [3.198, 0.258, 23.751], [3.196, 5.506, 23.745], [1.91, 5.547, 16.205], [10.198, 0.263, 23.743], [0.179, 9.162, 19.68], [8.49, 5.12, 19.924], [6.698, 6.982, 25.136], [1.446, 0.58, 25.564], [1.592, 0.697, 17.935], [3.198, 2.88, 21.452], [1.443, 3.022, 25.514], [3.385, 1.641, 19.736], [1.156, 3.216, 17.504], [4.943, 3.024, 25.518], [10.283, 8.255, 21.476], [3.196, 2.98, 23.558], [3.562, 8.66, 16.52], [4.862, 0.287, 20.356], [8.445, 5.834, 25.57], [9.79, 4.876, 15.772], [1.453, 4.108, 21.968], [1.532, 6.76, 21.347], [1.496, 9.373, 21.868], [10.196, 8.237, 23.557], [6.697, 8.235, 23.553], [6.596, 8.112, 21.486], [10.198, 6.984, 25.142], [4.947, 5.832, 25.559], [4.95, 4.188, 21.686], [10.198, 2.987, 23.556], [9.557, 6.862, 20.292], [3.198, 6.979, 25.133], [3.197, 8.231, 23.549], [10.199, 1.73, 25.138], [6.699, 0.263, 23.746], [6.698, 1.728, 25.141], [5.111, 5.559, 19.968], [3.614, 0.71, 15.729], [8.448, 0.58, 25.564], [1.447, 9.645, 24.035], [3.198, 1.729, 25.142], [1.524, 0.269, 19.968], [4.939, 9.412, 21.904], [8.447, 8.276, 25.51], [3.206, 8.023, 21.236], [4.946, 8.274, 25.507], [8.449, 3.022, 25.512], [4.947, 4.391, 24.039], [6.698, 5.51, 23.748], [8.448, 4.397, 24.042], [10.391, 1.609, 19.585], [2.922, 4.447, 20.036], [6.15, 6.846, 18.256], [1.449, 8.274, 25.508], [4.948, 9.645, 24.035], [4.833, 6.909, 21.564], [10.146, 7.651, 18.346], [1.449, 5.833, 25.565], [8.573, 3.495, 17.918], [6.692, 2.984, 23.561], [7.149, 5.011, 16.27], [3.413, 2.516, 17.205], [8.434, 9.012, 21.861], [8.122, 10.394, 15.752], [0.262, 1.841, 17.784], [3.232, 9.572, 19.909], [6.266, 9.202, 19.744], [8.433, 8.546, 17.746], [8.031, 0.866, 18.046], [4.672, 4.586, 18.12], [3.461, 9.664, 15.17], [7.184, 2.218, 18.328], [6.927, 0.742, 14.121], [6.344, 1.522, 19.814], [6.717, 8.428, 18.144], [7.008, 6.376, 20.597], [6.786, 3.966, 19.74], [6.085, 9.268, 16.91], [3.618, 6.954, 19.348], [4.897, 1.622, 21.853], [10.404, 4.267, 20.076], [5.346, 5.041, 16.541], [1.497, 1.59, 21.546], [4.485, 6.404, 16.16], [4.648, 3.85, 15.654], [1.092, 8.029, 17.17], [1.417, 5.27, 20.295]]}, "structure_after_r2SCAN": {"cell_angstrom": [10.5, 10.5, 31.0], "elements": "O O Si O Si Si Si O O O O Si O O O O O O O Si O Si O Si O Si Si O O Si O Si O O O O O Si O O Si O Si Si O O Si O O O O Si Si O O O Si O Si O O O O O O O O Si O Si Si O Hf O O Hf O Hf O O Hf O Hf O O O O O Hf Hf O O Hf O O O O Hf O O Hf O O O O O O O Hf Hf O O O O Hf O Hf O Hf Hf O O Hf Hf Hf O O Hf O O Hf O Hf O O O O Hf O Hf O O O O La O La V O O O O O V V O O V O O O O O O V O O O O V", "tags": "01110001101101101001010101101101101111000100010111111011000110001001110122111111122221211221121121211211112212212122222112221121222221112211212111111111111111111111111111", "positions_angstrom": [[1.367, 3.552, 9.461], [1.697, 5.168, 11.525], [6.82, 4.971, 9.949], [4.72, 4.597, 12.867], [2.68, 0.043, 7.666], [1.785, 3.06, 7.964], [7.221, 2.867, 6.349], [6.272, 9.186, 11.766], [8.847, 8.964, 11.314], [1.906, 1.447, 7.897], [7.737, 0.845, 11.54], [4.918, 8.585, 12.382], [5.672, 4.278, 9.052], [10.05, 1.427, 16.44], [5.21, 7.154, 13.08], [3.459, 10.0, 9.012], [3.296, 2.387, 13.442], [0.466, 3.497, 7.039], [2.461, 7.602, 8.991], [1.67, 2.434, 13.509], [6.526, 1.433, 5.948], [0.941, 5.048, 15.148], [8.234, 2.994, 7.702], [7.535, 9.845, 11.006], [9.153, 5.465, 6.972], [5.769, 5.768, 12.504], [0.609, 10.058, 13.88], [6.089, 9.77, 7.182], [0.694, 9.766, 12.294], [7.096, 1.653, 12.804], [8.081, 5.749, 9.29], [10.447, 8.826, 11.23], [1.137, 2.7, 11.999], [5.876, 3.805, 6.562], [9.126, 5.926, 18.03], [0.248, 7.276, 11.571], [5.972, 5.981, 10.905], [1.93, 3.67, 10.957], [10.291, 7.312, 8.285], [7.688, 7.738, 7.76], [4.943, 3.433, 7.873], [0.981, 1.118, 14.074], [8.811, 6.591, 8.092], [9.366, 3.856, 6.819], [3.839, 0.305, 6.518], [3.828, 8.451, 11.17], [5.399, 0.698, 6.914], [3.506, 3.26, 11.002], [9.671, 4.92, 12.263], [7.228, 5.379, 13.115], [4.398, 9.489, 13.629], [0.474, 5.88, 12.319], [8.204, 4.284, 12.391], [5.242, 8.067, 8.972], [7.564, 3.929, 10.936], [1.349, 3.595, 14.583], [3.756, 8.474, 9.543], [8.5, 3.417, 5.43], [6.584, 8.789, 8.349], [5.654, 2.206, 12.272], [0.84, 6.081, 13.892], [1.533, 9.385, 7.369], [3.312, 3.668, 7.662], [7.314, 9.8, 9.398], [9.751, 9.596, 14.542], [0.505, 9.265, 9.762], [5.182, 1.82, 8.105], [8.786, 4.788, 16.891], [8.136, 2.877, 13.176], [4.335, 3.091, 12.41], [1.046, 8.33, 8.548], [1.868, 9.29, 14.607], [8.617, 9.656, 24.049], [5.119, 0.591, 25.576], [8.609, 1.749, 21.621], [2.909, 6.956, 17.324], [6.153, 2.172, 17.252], [6.898, 2.76, 21.48], [1.332, 6.105, 18.84], [8.621, 4.258, 21.853], [10.347, 2.679, 21.456], [10.365, 5.524, 23.768], [1.613, 4.405, 24.053], [3.367, 0.268, 23.765], [3.366, 5.515, 23.758], [2.047, 5.542, 16.208], [10.367, 0.273, 23.757], [0.351, 9.171, 19.688], [8.653, 5.148, 19.955], [6.867, 6.991, 25.15], [1.615, 0.59, 25.578], [1.704, 0.705, 17.96], [3.365, 2.89, 21.463], [1.612, 3.032, 25.528], [3.541, 1.664, 19.752], [1.268, 3.216, 17.546], [5.112, 3.033, 25.531], [10.441, 8.281, 21.481], [3.365, 2.989, 23.571], [3.662, 8.638, 16.446], [5.024, 0.311, 20.37], [8.614, 5.844, 25.584], [9.936, 4.881, 15.787], [1.626, 4.135, 21.983], [1.688, 6.782, 21.354], [1.658, 9.391, 21.886], [10.366, 8.246, 23.571], [6.866, 8.245, 23.567], [6.761, 8.133, 21.497], [10.367, 6.994, 25.156], [5.116, 5.842, 25.573], [5.124, 4.204, 21.695], [10.367, 2.997, 23.57], [9.713, 6.883, 20.316], [3.367, 6.988, 25.146], [3.366, 8.241, 23.562], [10.368, 1.74, 25.151], [6.868, 0.272, 23.76], [6.867, 1.738, 25.155], [5.268, 5.598, 19.96], [3.628, 0.706, 15.715], [8.618, 0.59, 25.577], [1.616, 9.655, 24.049], [3.367, 1.738, 25.156], [1.686, 0.296, 19.982], [5.116, 9.434, 21.916], [8.616, 8.285, 25.523], [3.362, 8.044, 21.234], [5.116, 8.283, 25.52], [8.618, 3.032, 25.525], [5.116, 4.4, 24.052], [6.867, 5.52, 23.761], [8.617, 4.407, 24.055], [10.535, 1.613, 19.633], [3.084, 4.463, 20.048], [6.286, 6.826, 18.311], [1.618, 8.284, 25.522], [5.118, 9.654, 24.049], [4.992, 6.936, 21.559], [10.288, 7.671, 18.356], [1.618, 5.843, 25.579], [8.758, 3.478, 17.91], [6.861, 2.993, 23.574], [7.301, 5.004, 16.307], [3.508, 2.53, 17.152], [8.595, 9.032, 21.882], [8.137, 10.49, 15.767], [0.362, 1.842, 17.809], [3.394, 9.597, 19.923], [6.424, 9.206, 19.743], [8.564, 8.556, 17.761], [8.219, 0.893, 18.098], [4.812, 4.571, 18.13], [3.461, 9.666, 15.127], [7.346, 2.241, 18.358], [6.939, 0.764, 14.109], [6.52, 1.524, 19.843], [6.858, 8.415, 18.16], [7.178, 6.384, 20.643], [6.967, 3.963, 19.729], [6.19, 9.246, 16.936], [3.747, 6.967, 19.36], [5.056, 1.633, 21.876], [10.567, 4.289, 20.11], [5.498, 5.023, 16.557], [1.666, 1.608, 21.577], [4.649, 6.396, 16.188], [4.788, 3.845, 15.653], [1.233, 8.024, 17.182], [1.585, 5.289, 20.309]]}, "run_times": ["melt and quench of 2 cells with the learned potential PET-MAD, 64 runs (170 atoms): 3,049 to 9,246 s each on 4 vCPUs (AMD EPYC).", "r²SCAN relaxation, 128 runs (170 atoms): 120 to 1,245 s each on 16 vCPUs (AMD EPYC, Intel Xeon).", "HSE06 single point, 4 runs (170 atoms): 857 to 1,393 s each on 16 vCPUs (AMD EPYC, Intel Xeon)."]}